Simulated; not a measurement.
{"formula": "Tl3Ce2VSe6", "space_group": "C2/m", "property": "plasma frequency and Fermi velocity", "method": {"name": "r²SCAN+rVV10", "program": "The DFT code and BoltzTraP2 26.3.1", "known_error": "In our tests on 28 metals, its plasma frequencies missed the measured ones by 13% in the median and were mostly too high, most of all in the magnets Fe and FeSn, at 1.7 and 2.6 times the measured."}, "notes": ["BoltzTraP2 interpolated the bands from 504 irreducible k-points. The sums over the Fermi surface are at 300 K, without spin–orbit coupling. The plasma frequency is Drude's, unscreened. All electrons are taken to have one mean free path λ, which isn't calculated. Correlations that make electrons heavier are left out.", "These are the figures of the magnetic order that is given, and can change much with that order.", "Where Ce's 4f states lie at the Fermi level, their correlation can make the real velocity and plasma frequency far lower.", "The remaining notes are on the crystal's structure and ground state.", "r²SCAN leaves the 4f electron of trivalent Ce at the Fermi level, which can make an insulator a metal. A partly filled 4f shell has several states in r²SCAN, and a calculation can end in one that is up to 0.1 eV per atom above the lowest.", "Without a U, r²SCAN+rVV10 can turn an insulating sulfide or selenide with moments into a metal, as r²SCAN did GaV₄S₈ in our tests, though most such metals had no gap in HSE06 either.", "r²SCAN+rVV10 can give a metal moments that are too large, or that the real one lacks, and can choose the wrong order."], "caution": "Some of these results are doubtful; see the notes after them.", "structure": {"cell": {"a": 7.159, "b": 12.324, "c": 8.027, "beta": 107.52}, "sites": [["Tl", "2a", 0, 0, 0], ["Tl", "4g", 0, 0.3259, 0], ["Ce", "4h", 0, 0.1656, 0.5], ["V", "2d", 0, 0.5, 0.5], ["Se", "4i", 0.2597, 0, 0.7122], ["Se", "8j", 0.2206, 0.3469, 0.7006]], "relaxed_in": "r²SCAN+rVV10", "starting_structure": "a calculated one from the Alexandria database"}, "values": {"plasma_frequency_eV": 0.59, "rms_fermi_velocity_1e5_m_per_s": 0.51, "resistivity_times_mean_free_path_1e-16_ohm_m2": 135, "lowest_plasma_frequency_eV": 0.08, "highest_plasma_frequency_eV": 0.99, "resistivity_times_mean_free_path_along_best_axis_1e-16_ohm_m2": 51.5, "resistivity_times_mean_free_path_along_worst_axis_1e-16_ohm_m2": null, "spin_polarisation_of_current_percent": 100}, "ground_state": {"method": "r²SCAN+rVV10", "program": "dft", "energy_above_hull_meV_per_atom": 48, "magnetic_order": "ferrimagnetic", "kind_of_order_is_decided_in_this_method": false}, "notes_on_the_results": {"notes": ["The plasma frequency is 0.99 eV along [101], 0.27 along b and 0.08 at 7° from [10−1], with a root mean square of 0.59.", "The resistivity times λ is 51.5 × 10⁻¹⁶ Ω m² along [101], 472 along b and 1300 at 7° from [10−1], with a harmonic mean of 135. A product of over 999 isn't given as a value, since it is only rough, and the k-mesh's noise can make it far too low.", "The mean plasma frequency is 0.59 eV for the majority spin and 0.02 eV for the minority spin, which add in squares. In these sums the two spins have 0.88 and 0.60 states per eV and atom, with root-mean-square velocities of 0.66 and 0.032 × 10⁵ m/s. With one relaxation time, the current's spin polarisation is 100%, in favour of the majority spin.", "A plasma frequency under 0.2 eV may be mostly the k-mesh's noise.", "The remaining notes are on the crystal's structure and ground state.", "The magnetic order is undecided, since most of the net moment is that of V spins, alone or in chains or layers, on which the other spins' couplings largely cancel, and no order was obtained that differs only in that these alternate.", "The ground state's Fermi level lies about 0.1 eV below a gap of about 0.7 eV, with 1 hole between them for every 12 atoms."]}, "run_times": {"this_property": ["r²SCAN+rVV10 single point with band energies, 5 runs (12 atoms, 288 k-points, spin-polarised): from 9.4 min to 13 min (both of those: bands at 320 k-points) on 16 vCPUs (Intel Xeon), summing to 55 min.", "BoltzTraP2, band interpolation and Boltzmann transport, 3 runs (12 atoms): from 2 s (6 bands, 72 irreducible k-points) to 4 s (7 bands, 504 irreducible k-points) on 4 vCPUs (AMD EPYC), summing to 8 s.", "Together these used 15 vCPU-hours."]}}